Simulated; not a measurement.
{"formula": "Ag2TeS", "space_group": "Cm", "property": "Bader charges", "method": {"name": "r²SCAN+rVV10, with Bader's analysis of the density", "program": "our DFT code", "known_error": "In our tests on over 100 crystals, our DFT code's and VASP's mean charges of an element differed by 0.01 e in the median, and by about 0.3 e at most, in perchlorates, where our DFT code's match a calculation with all the electrons."}, "notes": ["A Bader charge is not an oxidation state: in a salt it's usually smaller, and in an alloy it also counts how the atoms share the space.", "Our own script averages the atoms' charges, and gives any maximum of the density on a bond between two like atoms of a non-metal or metalloid to those atoms.", "The values leave out spin–orbit coupling.", "The remaining notes are on the crystal's structure and ground state.", "r²SCAN+rVV10 puts Cu's and Ag's filled d levels too high, so such a compound's gap is typically 0.6 to 1.1 eV too narrow, and can close.", "With spin–orbit coupling a gap in r²SCAN+rVV10 is usually too narrow, so it needn't be nearer the real one than the gap without."], "structure": {"cell": {"a": 5.667, "b": 7.648, "c": 4.402, "beta": 102.27}, "sites": [["Ag", "4b", 0, 0.2316, 0], ["Te", "2a", 0.4855, 0, 0.6043], ["S", "2a", 0.0444, 0, 0.3871]], "relaxed_in": "r²SCAN+rVV10", "starting_structure": "a calculated one from the Alexandria database"}, "values": {"mean_charges_e": {"Ag": 0.22, "Te": 0.18, "S": -0.63}, "mean_basin_volumes_Å3": {"Ag": 20.6, "Te": 29.1, "S": 22.9}}, "ground_state": {"method": "r²SCAN+rVV10", "program": "our DFT code", "energy_above_hull_meV_per_atom": 50, "magnetic_order": "none"}, "run_times": {"this_property": ["Our DFT code, r²SCAN+rVV10 single point with Bader charges (4 atoms, 420 k-points): 22 s on 4 vCPUs (Intel Xeon)."]}}